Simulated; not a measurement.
{"material": "amorphous Sn₇₂In₁₉Zn₉ oxide", "family": "amorphous oxide semiconductors", "design": {"base": "Sn", "second": "Zn", "second_percent": 9, "third": "In", "third_percent": 19, "fourth": null, "fourth_percent": 0}, "nominal_atomic_percent": {"In": 6.75, "O": 64.48, "Sn": 25.58, "Zn": 3.2}, "method": "One cell of this glass, which learned potentials quenched from the melt and DFT then relaxed. One cell's values scatter about the glass's. Springs kept the hot anions from pairing. So fast a quench leaves more disorder than a real glass has, and the composition may really crystallise or unmix. VASP then calculated the cells in r²SCAN+rVV10 at one k-point, without spin. A cell counts as relaxed if no force is over 0.15 eV/Å. A learned potential proposes how the ions follow a strain or a field, and directions in which it slides are pinned. That can leave one cell's modulus a fifth too high. The moduli are Voigt's averages, an upper bound. Neighbours are counted within 1.32 times the cation's usual distance to its three nearest anions, and their means are over the cations. The mean bond length averages each kind of bond's median. The formation energy is from the elements' crystals and molecules, whose runs had their own cutoff and k-meshes, with no correction. The electrons' responses are plain r²SCAN's. ε∞ is from our DFT code, by perturbation theory on a 3×3×3 mesh, with the cells as VASP had relaxed them. The ions' part of κ is VASP's, with Born charges from a finite field at one k-point. The spectrum is VASP's, of independent electrons on a 3×3×3 mesh, with the empty bands raised by HSE06's shift. Tauc's line is fitted where α is 30,000 to 200,000 per cm, and no gap is given where it ends well below the cells' lowest transitions. The index is at 633 nm, from our DFT code's ε∞, with that spectrum's dispersion.", "check_against_measurements": {"summary": "Against measurements on dense films and bulk glasses of oxides and oxynitrides, this method's mean error, and its root-mean-square error in a change, were: density 1% low and 5% (45 cases); Young's modulus 18% low and 21% (29 cases); index 1% high and 3% (34 cases); dielectric constant κ 3% low and 37% (76 cases); Tauc gap 13% low and 23% (31 cases, and 1 with no value). Over amorphous materials of all sorts, they were 1% high and 2% for 50 bond lengths, and 1% high and 13% for 53 coordination numbers. No formation energy or thermal conductivity was compared. Those cases had ε∞ from VASP's finite field at one k-point, so the index and κ with our DFT code's ε∞ haven't been compared with measurements.", "properties": {"density": {"bar": "met", "least_change_taken_as_resolved": "12%"}, "Young's modulus": {"bar": "missed, with an error in a change of 21% (23% among films), against a bar of 11% and 64% for predicting no change", "least_change_taken_as_resolved": "26%"}, "refractive index": {"bar": "missed, with an error in a change of 4.1% among films, against a bar of 3.5% and 19% for predicting no change", "least_change_taken_as_resolved": "7%"}, "dielectric constant κ": {"bar": "missed, with an error in a change of 37% (45% among films), against a bar of 15% and 90% for predicting no change", "least_change_taken_as_resolved": "57%"}, "mean bond length": {"bar": "missed, with an error in a change of 2.7% among films, against a bar of 2% and 22% for predicting no change", "least_change_taken_as_resolved": "4%"}, "mean coordination number": {"bar": "missed, with an error in a change of 13% (15% among films), against a bar of 10% and 69% for predicting no change", "least_change_taken_as_resolved": "17%"}}}, "atoms_in_the_cell": {"In": 8, "O": 65, "Sn": 25, "Zn": 3}, "density_g_per_cm3": 6.597, "youngs_modulus_gpa": 114.801, "mean_coordination": 5.611, "mean_bond_length_angstrom": 2.076, "formation_energy_ev_per_atom": -1.753, "static_dielectric_constant": 15.979, "refractive_index": 2.152, "bulk_modulus_gpa": 122.179, "shear_modulus_gpa": 42.728, "electronic_dielectric_constant": 4.373, "hse06_gap_between_levels_at_gamma_ev": 2.207, "failures": [], "structure_from_the_learned_potential": {"cubic_cell_side_angstrom": 10.902, "positions_angstrom": {"In": [[8.148, 0.097, 8.268], [3.085, 0.765, 4.467], [9.419, 3.116, 6.366], [0.584, 3.329, 10.001], [4.375, 4.263, 9.781], [10.092, 0.772, 3.786], [6.817, 6.692, 8.18], [2.336, 9.641, 0.489]], "O": [[10.215, 1.298, 5.873], [8.459, 7.301, 3.97], [2.67, 7.717, 1.073], [0.363, 2.979, 7.746], [9.992, 10.533, 1.881], [4.709, 6.549, 3.504], [8.415, 10.295, 10.268], [10.771, 7.024, 8.989], [9.191, 9.037, 7.776], [7.936, 8.487, 1.752], [2.783, 2.42, 3.19], [7.561, 7.142, 6.3], [4.724, 4.945, 0.818], [8.111, 3.442, 4.634], [5.218, 0.577, 4.163], [5.54, 2.55, 2.176], [9.944, 2.113, 0.01], [6.042, 8.465, 9.099], [0.91, 5.628, 10.895], [5.688, 7.801, 1.07], [2.67, 5.18, 2.644], [0.211, 5.596, 3.317], [6.849, 5.352, 3.145], [8.076, 1.568, 2.726], [8.042, 7.151, 10.026], [3.439, 10.794, 2.02], [3.84, 4.739, 6.661], [1.299, 5.597, 7.22], [9.665, 5.155, 5.91], [2.213, 7.206, 5.069], [6.204, 10.451, 1.131], [9.188, 4.882, 1.182], [6.167, 0.805, 9.45], [3.261, 9.548, 4.895], [10.398, 0.288, 8.722], [5.124, 3.637, 4.467], [6.316, 1.892, 6.032], [10.654, 7.851, 5.722], [3.82, 6.475, 9.461], [2.156, 1.264, 8.864], [7.441, 10.252, 6.435], [10.519, 2.671, 2.97], [6.938, 4.806, 6.712], [4.82, 7.551, 6.866], [2.34, 4.195, 9.107], [8.306, 2.276, 7.989], [1.02, 9.96, 6.826], [1.331, 0.554, 0.559], [1.136, 0.038, 4.164], [10.367, 7.4, 1.192], [0.76, 8.355, 3.09], [9.342, 9.773, 4.304], [2.143, 8.178, 8.402], [2.482, 1.815, 6.242], [7.413, 2.849, 0.237], [1.58, 3.258, 0.997], [5.788, 8.771, 4.031], [9.614, 4.537, 9.388], [4.172, 2.011, 10.797], [1.259, 4.067, 5.126], [6.39, 4.881, 9.269], [4.402, 10.464, 7.386], [3.798, 9.963, 9.934], [4.699, 2.777, 8.283], [0.447, 9.315, 10.371]], "Sn": [[6.073, 1.394, 0.518], [4.187, 7.755, 5.0], [10.313, 0.094, 10.849], [5.398, 3.572, 6.541], [0.163, 8.957, 8.415], [2.159, 3.754, 6.962], [9.727, 6.214, 10.603], [4.131, 0.891, 8.9], [6.542, 2.194, 3.975], [1.262, 9.083, 4.946], [1.247, 6.646, 1.912], [4.717, 4.621, 2.775], [0.844, 1.011, 7.299], [9.697, 8.66, 2.626], [7.886, 3.588, 9.363], [8.671, 8.712, 5.858], [7.899, 5.481, 4.979], [9.016, 3.016, 1.635], [1.792, 6.269, 9.065], [1.273, 3.794, 3.097], [6.618, 7.351, 2.823], [4.131, 8.659, 8.395], [7.063, 8.865, 10.852], [2.752, 1.675, 1.317], [0.543, 5.996, 5.384]], "Zn": [[5.71, 10.854, 5.999], [5.155, 10.114, 2.727], [4.24, 6.796, 0.456]]}}, "structure_relaxed_by_dft": {"cubic_cell_side_angstrom": 10.884, "positions_angstrom": {"In": [[8.114, 0.106, 8.251], [3.084, 0.765, 4.451], [9.392, 3.116, 6.359], [0.596, 3.292, 9.975], [4.371, 4.257, 9.764], [10.067, 0.772, 3.781], [6.814, 6.698, 8.172], [2.317, 9.627, 0.51]], "O": [[10.186, 1.295, 5.864], [8.458, 7.268, 3.952], [2.667, 7.707, 1.083], [0.36, 2.981, 7.725], [9.975, 10.515, 1.876], [4.714, 6.516, 3.523], [8.395, 10.285, 10.254], [10.739, 7.008, 8.96], [9.167, 9.021, 7.769], [7.925, 8.468, 1.744], [2.791, 2.425, 3.188], [7.541, 7.126, 6.285], [4.724, 4.939, 0.815], [8.117, 3.433, 4.587], [5.214, 0.572, 4.158], [5.533, 2.545, 2.175], [9.917, 2.118, 0.023], [6.027, 8.468, 9.088], [0.92, 5.633, 10.879], [5.669, 7.795, 1.075], [2.67, 5.177, 2.643], [0.201, 5.586, 3.314], [6.848, 5.324, 3.112], [8.067, 1.546, 2.725], [8.018, 7.139, 10.012], [3.429, 10.782, 2.028], [3.848, 4.739, 6.639], [1.313, 5.594, 7.206], [9.653, 5.15, 5.895], [2.217, 7.19, 5.06], [6.188, 10.437, 1.127], [9.15, 4.887, 1.178], [6.152, 0.798, 9.428], [3.269, 9.528, 4.872], [10.375, 0.297, 8.709], [5.126, 3.624, 4.467], [6.333, 1.879, 6.03], [10.636, 7.846, 5.718], [3.818, 6.479, 9.436], [2.139, 1.283, 8.854], [7.42, 10.227, 6.421], [10.512, 2.663, 2.957], [6.953, 4.778, 6.684], [4.818, 7.536, 6.864], [2.344, 4.188, 9.092], [8.292, 2.275, 7.985], [1.016, 9.944, 6.813], [1.318, 0.568, 0.557], [1.13, 0.045, 4.161], [10.348, 7.389, 1.191], [0.765, 8.347, 3.084], [9.317, 9.756, 4.297], [2.132, 8.166, 8.383], [2.488, 1.808, 6.233], [7.396, 2.846, 0.241], [1.577, 3.269, 0.995], [5.799, 8.742, 4.029], [9.608, 4.532, 9.37], [4.16, 2.013, 10.775], [1.265, 4.057, 5.118], [6.371, 4.868, 9.226], [4.367, 10.438, 7.369], [3.77, 9.954, 9.927], [4.677, 2.768, 8.259], [0.439, 9.3, 10.355]], "Sn": [[6.054, 1.394, 0.512], [4.192, 7.736, 5.001], [10.286, 0.101, 10.829], [5.402, 3.56, 6.535], [0.159, 8.941, 8.401], [2.169, 3.748, 6.95], [9.712, 6.209, 10.58], [4.111, 0.886, 8.882], [6.535, 2.178, 3.972], [1.267, 9.07, 4.936], [1.243, 6.63, 1.909], [4.71, 4.594, 2.767], [0.835, 1.012, 7.282], [9.68, 8.645, 2.62], [7.88, 3.592, 9.357], [8.651, 8.695, 5.852], [7.894, 5.465, 4.954], [8.993, 3.022, 1.649], [1.783, 6.258, 9.051], [1.274, 3.789, 3.097], [6.615, 7.327, 2.811], [4.115, 8.639, 8.396], [7.045, 8.86, 10.837], [2.745, 1.68, 1.315], [0.547, 5.991, 5.38]], "Zn": [[5.689, 10.829, 5.995], [5.148, 10.08, 2.727], [4.229, 6.788, 0.448]]}}, "run_times": ["r²SCAN response to a field in our DFT code, 4 runs (96 to 101 atoms): 27 to 35 s each on one H100."]}